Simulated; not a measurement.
{"series": "A free film of HfO2 with faces that come from the fluorite cube's {110}, 8 layers of cations thick, at its crystal's own lattice, bare", "what_changes": "the phase and its face", "about": "These values are gathered from the members' own records, and the series may have further members that aren't given here. A pair of members is compared in the methods that have both. The methods disagree on it if two put it in opposite orders, each by more than any stated margin, and it's otherwise too close to tell if one is within that margin. Signs are counted likewise. A percentage is null where the mean size is within the margin. Agreement between methods doesn't show that they're right.", "quantities": [{"quantity": "the mean surface energy of its two faces, in J/m²", "methods_and_checks": ["Single points, in VASP unless another code is named, on r²SCAN+rVV10 structures that the learned potential PET-MAD searched, at 0 K with static nuclei. One-shot HSE06 is HSE06's energy and levels on r²SCAN+rVV10's orbitals, without self-consistency. r²SCAN+rVV10's bare surface energies, as means over Wulff shapes, against 17 measured on oxides, nearly all by calorimetry on powders: 28% off on average (our mark is 25%), and 7 are too large in size; the changes between them are 79% off (mark 50%), and 37 of 49 go the right way. This missed our marks. The measurements disagree too: monoclinic ZrO2 has 3.45 J/m² by its heat of solution (Radha et al., 2009), and 1.93 by that of adsorbing water (Drazin and Castro, 2015). r²SCAN+rVV10's shifts of the outer atoms, against 18 from diffraction on TiO2, Al2O3, MgO and ZnO: 64% off on average (our mark is 40%), and 12 are too large in size; 16 of 18 have the right sign. This missed our marks. A search with twice the effort, from another seed, found a lower form, by over 0.02 J/m², in 0 of 40 bare films that keep their phase. The largest gain was 0.00 J/m², or 0% of their mean surface energy. The records give the forms so found, but a film with no such start may have missed as much."], "members": [{"member": "antipolar orthorhombic (Pbca), (011)", "note": "It was cut through a plane of cations, which left at least one face grooved or stepped, with its outer plane only partly filled. Its layers here are equal groups of cations in order of their heights as cut, and one may span two planes.", "r²SCAN+rVV10": 2.003, "r²SCAN": 1.715, "PBEsol": 1.601, "LDA": 1.862, "one-shot HSE06": 1.542}, {"member": "antipolar orthorhombic (Pbca), (201)", "r²SCAN+rVV10": 1.99, "r²SCAN": 1.734, "PBEsol": 1.61, "LDA": 1.853, "one-shot HSE06": 1.597}, {"member": "antipolar orthorhombic (Pbca), (210)", "r²SCAN+rVV10": 2.061, "r²SCAN": 1.804, "PBEsol": 1.663, "LDA": 1.859, "one-shot HSE06": 1.65}, {"member": "cubic (Fm-3m), (110)", "note": "It has left its phase, as it was cut."}, {"member": "monoclinic (P2₁/c), (-101)", "r²SCAN+rVV10": 1.85, "r²SCAN": 1.616, "PBEsol": 1.496, "LDA": 1.713, "one-shot HSE06": 1.473, "HSE06": 1.467}, {"member": "monoclinic (P2₁/c), (011)", "r²SCAN+rVV10": 1.984, "r²SCAN": 1.752, "PBEsol": 1.634, "LDA": 1.832, "one-shot HSE06": 1.614, "HSE06": 1.61}, {"member": "monoclinic (P2₁/c), (101)", "r²SCAN+rVV10": 2.123, "r²SCAN": 1.869, "PBEsol": 1.762, "LDA": 2.01, "one-shot HSE06": 1.707, "HSE06": 1.701, "PBEsol in Quantum ESPRESSO": 1.743}, {"member": "monoclinic (P2₁/c), (110)", "r²SCAN+rVV10": 1.9, "r²SCAN": 1.663, "PBEsol": 1.53, "LDA": 1.719, "one-shot HSE06": 1.516, "HSE06": 1.51}, {"member": "non-polar orthorhombic (Pbcn), (011)", "r²SCAN+rVV10": 2.073, "r²SCAN": 1.857, "PBEsol": 1.699, "LDA": 1.882, "one-shot HSE06": 1.712, "HSE06": 1.708}, {"member": "non-polar orthorhombic (Pbcn), (101)", "note": "A film that we count as having left this phase is 0.13 J/m² lower in r²SCAN+rVV10. Any faces with which it leaves its phase are passed over, so its faces needn't be those that it has at other thicknesses.", "r²SCAN+rVV10": 1.932, "r²SCAN": 1.728, "PBEsol": 1.569, "LDA": 1.771, "one-shot HSE06": 1.64, "HSE06": 1.636}, {"member": "polar orthorhombic (Pca2₁), (011)", "note": "A film that we count as having left this phase is 0.36 J/m² lower in r²SCAN+rVV10. Its faces have over 11 μC/cm² of uncancelled charge. Any faces with which it leaves its phase are passed over, so its faces needn't be those that it has at other thicknesses."}, {"member": "polar orthorhombic (Pca2₁), (101)", "note": "A film that we count as having left this phase is 0.27 J/m² lower in r²SCAN+rVV10. Its faces have over 11 μC/cm² of uncancelled charge. Any faces with which it leaves its phase are passed over, so its faces needn't be those that it has at other thicknesses."}, {"member": "polar orthorhombic (Pca2₁), (110)", "r²SCAN+rVV10": 2.073, "r²SCAN": 1.823, "PBEsol": 1.682, "LDA": 1.873, "one-shot HSE06": 1.672, "HSE06": 1.665}, {"member": "polar orthorhombic (Pmn2₁), (100)", "note": "A film that we count as having left this phase is 0.07 J/m² lower in r²SCAN+rVV10.", "r²SCAN+rVV10": 2.199, "r²SCAN": 1.949, "PBEsol": 1.835, "LDA": 2.063, "one-shot HSE06": 1.815, "HSE06": 1.81}, {"member": "tetragonal (P4₂/nmc), (100)", "note": "It has left its phase, as it was cut."}, {"member": "tetragonal (P4₂/nmc), (112)", "note": "A film that we count as having left this phase is 0.30 J/m² lower in r²SCAN+rVV10. Any faces with which it leaves its phase are passed over, so its faces needn't be those that it has at other thicknesses.", "r²SCAN+rVV10": 2.087, "r²SCAN": 1.834, "PBEsol": 1.704, "LDA": 1.913, "one-shot HSE06": 1.693, "HSE06": 1.687}], "agreement": {"margin": 0.02, "all methods": {"on_each_member's_sign": {"agree": 12, "disagree": 0}, "on_each_pair's_order": {"agree": 46, "disagree": 6, "too_close_to_tell": 14}}, "r²SCAN against r²SCAN+rVV10": {"on_each_member's_sign": {"agree": 12, "disagree": 0}, "on_each_pair's_order": {"agree": 55, "disagree": 0, "too_close_to_tell": 11}, "mean_difference": -0.244, "mean_absolute_difference_as_percent_of_the_mean_size": 12.1, "mean_absolute_difference_in_changes_between_members_as_percent_of_their_mean_size": 20.9}, "PBEsol against r²SCAN+rVV10": {"on_each_member's_sign": {"agree": 12, "disagree": 0}, "on_each_pair's_order": {"agree": 58, "disagree": 0, "too_close_to_tell": 8}, "mean_difference": -0.374, "mean_absolute_difference_as_percent_of_the_mean_size": 18.5, "mean_absolute_difference_in_changes_between_members_as_percent_of_their_mean_size": 17.3}, "LDA against r²SCAN+rVV10": {"on_each_member's_sign": {"agree": 12, "disagree": 0}, "on_each_pair's_order": {"agree": 52, "disagree": 0, "too_close_to_tell": 14}, "mean_difference": -0.16, "mean_absolute_difference_as_percent_of_the_mean_size": 7.9, "mean_absolute_difference_in_changes_between_members_as_percent_of_their_mean_size": 29.4}, "one-shot HSE06 against r²SCAN+rVV10": {"on_each_member's_sign": {"agree": 12, "disagree": 0}, "on_each_pair's_order": {"agree": 52, "disagree": 3, "too_close_to_tell": 11}, "mean_difference": -0.387, "mean_absolute_difference_as_percent_of_the_mean_size": 19.1, "mean_absolute_difference_in_changes_between_members_as_percent_of_their_mean_size": 36.4}, "HSE06 against r²SCAN+rVV10": {"on_each_member's_sign": {"agree": 9, "disagree": 0}, "on_each_pair's_order": {"agree": 30, "disagree": 1, "too_close_to_tell": 5}, "mean_difference": -0.381, "mean_absolute_difference_as_percent_of_the_mean_size": 18.8, "mean_absolute_difference_in_changes_between_members_as_percent_of_their_mean_size": 28.1}}}, {"quantity": "the film's energy over the compound's usual crystal, in meV per cation", "methods_and_checks": ["Single points, in VASP unless another code is named, on r²SCAN+rVV10 structures that the learned potential PET-MAD searched, at 0 K with static nuclei. One-shot HSE06 is HSE06's energy and levels on r²SCAN+rVV10's orbitals, without self-consistency. r²SCAN+rVV10's bare surface energies, as means over Wulff shapes, against 17 measured on oxides, nearly all by calorimetry on powders: 28% off on average (our mark is 25%), and 7 are too large in size; the changes between them are 79% off (mark 50%), and 37 of 49 go the right way. This missed our marks. The measurements disagree too: monoclinic ZrO2 has 3.45 J/m² by its heat of solution (Radha et al., 2009), and 1.93 by that of adsorbing water (Drazin and Castro, 2015). r²SCAN+rVV10's shifts of the outer atoms, against 18 from diffraction on TiO2, Al2O3, MgO and ZnO: 64% off on average (our mark is 40%), and 12 are too large in size; 16 of 18 have the right sign. This missed our marks. A search with twice the effort, from another seed, found a lower form, by over 0.02 J/m², in 0 of 40 bare films that keep their phase. The largest gain was 0.00 J/m², or 0% of their mean surface energy. The records give the forms so found, but a film with no such start may have missed as much."], "members": [{"member": "antipolar orthorhombic (Pbca), (011)", "note": "It was cut through a plane of cations, which left at least one face grooved or stepped, with its outer plane only partly filled. Its layers here are equal groups of cations in order of their heights as cut, and one may span two planes.", "r²SCAN+rVV10": 589.5, "r²SCAN": 528.3, "PBEsol": 494.3, "LDA": 554.6, "one-shot HSE06": 492.2}, {"member": "antipolar orthorhombic (Pbca), (201)", "r²SCAN+rVV10": 598.2, "r²SCAN": 544.4, "PBEsol": 507.0, "LDA": 563.6, "one-shot HSE06": 517.8}, {"member": "antipolar orthorhombic (Pbca), (210)", "r²SCAN+rVV10": 609.1, "r²SCAN": 556.3, "PBEsol": 514.4, "LDA": 556.6, "one-shot HSE06": 525.3}, {"member": "cubic (Fm-3m), (110)", "note": "It has left its phase, as it was cut.", "r²SCAN+rVV10": 665.0, "r²SCAN": 609.3, "PBEsol": 554.7, "LDA": 590.7, "one-shot HSE06": 572.0, "HSE06": 568.9}, {"member": "monoclinic (P2₁/c), (-101)", "r²SCAN+rVV10": 500.7, "r²SCAN": 437.3, "PBEsol": 404.7, "LDA": 463.7, "one-shot HSE06": 398.5, "HSE06": 397.1}, {"member": "monoclinic (P2₁/c), (011)", "r²SCAN+rVV10": 576.9, "r²SCAN": 509.5, "PBEsol": 475.2, "LDA": 532.8, "one-shot HSE06": 469.5, "HSE06": 468.1}, {"member": "monoclinic (P2₁/c), (101)", "r²SCAN+rVV10": 676.3, "r²SCAN": 595.3, "PBEsol": 561.3, "LDA": 640.4, "one-shot HSE06": 543.7, "HSE06": 541.7}, {"member": "monoclinic (P2₁/c), (110)", "r²SCAN+rVV10": 561.5, "r²SCAN": 491.3, "PBEsol": 452.1, "LDA": 507.9, "one-shot HSE06": 447.9, "HSE06": 446.1}, {"member": "non-polar orthorhombic (Pbcn), (011)", "r²SCAN+rVV10": 732.5, "r²SCAN": 641.1, "PBEsol": 634.9, "LDA": 740.5, "one-shot HSE06": 571.1, "HSE06": 569.8}, {"member": "non-polar orthorhombic (Pbcn), (101)", "note": "A film that we count as having left this phase is 0.13 J/m² lower in r²SCAN+rVV10. Any faces with which it leaves its phase are passed over, so its faces needn't be those that it has at other thicknesses.", "r²SCAN+rVV10": 735.5, "r²SCAN": 642.7, "PBEsol": 632.7, "LDA": 748.7, "one-shot HSE06": 587.4, "HSE06": 586.4}, {"member": "polar orthorhombic (Pca2₁), (011)", "note": "A film that we count as having left this phase is 0.36 J/m² lower in r²SCAN+rVV10. Its faces have over 11 μC/cm² of uncancelled charge. Any faces with which it leaves its phase are passed over, so its faces needn't be those that it has at other thicknesses.", "r²SCAN+rVV10": 669.5, "r²SCAN": 608.7, "PBEsol": 568.0, "LDA": 622.2, "one-shot HSE06": 573.3, "HSE06": 571.7}, {"member": "polar orthorhombic (Pca2₁), (101)", "note": "A film that we count as having left this phase is 0.27 J/m² lower in r²SCAN+rVV10. Its faces have over 11 μC/cm² of uncancelled charge. Any faces with which it leaves its phase are passed over, so its faces needn't be those that it has at other thicknesses.", "r²SCAN+rVV10": 717.7, "r²SCAN": 657.5, "PBEsol": 619.3, "LDA": 675.0, "one-shot HSE06": 620.2, "HSE06": 618.5}, {"member": "polar orthorhombic (Pca2₁), (110)", "r²SCAN+rVV10": 635.0, "r²SCAN": 580.5, "PBEsol": 538.8, "LDA": 581.8, "one-shot HSE06": 547.8, "HSE06": 546.4}, {"member": "polar orthorhombic (Pmn2₁), (100)", "note": "A film that we count as having left this phase is 0.07 J/m² lower in r²SCAN+rVV10.", "r²SCAN+rVV10": 776.7, "r²SCAN": 716.1, "PBEsol": 671.4, "LDA": 726.4, "one-shot HSE06": 686.6, "HSE06": 684.3}, {"member": "tetragonal (P4₂/nmc), (100)", "note": "It has left its phase, as it was cut.", "r²SCAN+rVV10": 598.8, "r²SCAN": 533.5, "PBEsol": 487.6, "LDA": 542.7, "one-shot HSE06": 492.9, "HSE06": 490.1}, {"member": "tetragonal (P4₂/nmc), (112)", "note": "A film that we count as having left this phase is 0.30 J/m² lower in r²SCAN+rVV10. Any faces with which it leaves its phase are passed over, so its faces needn't be those that it has at other thicknesses.", "r²SCAN+rVV10": 720.0, "r²SCAN": 667.9, "PBEsol": 618.1, "LDA": 657.2, "one-shot HSE06": 635.8, "HSE06": 633.4}], "agreement": {"margin": 3.0, "all methods": {"on_each_member's_sign": {"agree": 16, "disagree": 0}, "on_each_pair's_order": {"agree": 102, "disagree": 12, "too_close_to_tell": 6}}, "r²SCAN against r²SCAN+rVV10": {"on_each_member's_sign": {"agree": 16, "disagree": 0}, "on_each_pair's_order": {"agree": 110, "disagree": 6, "too_close_to_tell": 4}, "mean_difference": -65.2, "mean_absolute_difference_as_percent_of_the_mean_size": 10.1, "mean_absolute_difference_in_changes_between_members_as_percent_of_their_mean_size": 15.6}, "PBEsol against r²SCAN+rVV10": {"on_each_member's_sign": {"agree": 16, "disagree": 0}, "on_each_pair's_order": {"agree": 115, "disagree": 2, "too_close_to_tell": 3}, "mean_difference": -102.0, "mean_absolute_difference_as_percent_of_the_mean_size": 15.7, "mean_absolute_difference_in_changes_between_members_as_percent_of_their_mean_size": 8.9}, "LDA against r²SCAN+rVV10": {"on_each_member's_sign": {"agree": 16, "disagree": 0}, "on_each_pair's_order": {"agree": 112, "disagree": 4, "too_close_to_tell": 4}, "mean_difference": -41.1, "mean_absolute_difference_as_percent_of_the_mean_size": 6.8, "mean_absolute_difference_in_changes_between_members_as_percent_of_their_mean_size": 26.7}, "one-shot HSE06 against r²SCAN+rVV10": {"on_each_member's_sign": {"agree": 16, "disagree": 0}, "on_each_pair's_order": {"agree": 106, "disagree": 7, "too_close_to_tell": 7}, "mean_difference": -105.0, "mean_absolute_difference_as_percent_of_the_mean_size": 16.2, "mean_absolute_difference_in_changes_between_members_as_percent_of_their_mean_size": 28.2}, "HSE06 against r²SCAN+rVV10": {"on_each_member's_sign": {"agree": 13, "disagree": 0}, "on_each_pair's_order": {"agree": 66, "disagree": 7, "too_close_to_tell": 5}, "mean_difference": -111.0, "mean_absolute_difference_as_percent_of_the_mean_size": 16.9, "mean_absolute_difference_in_changes_between_members_as_percent_of_their_mean_size": 27.6}}}, {"quantity": "the film's gap, in eV", "methods_and_checks": ["Single points, in VASP unless another code is named, on r²SCAN+rVV10 structures that the learned potential PET-MAD searched, at 0 K with static nuclei. One-shot HSE06 is HSE06's energy and levels on r²SCAN+rVV10's orbitals, without self-consistency. The crystals' ionisation energies in HSE06, one-shot or self-consistent, against 9 from photoemission on oxides and GaN: 7% off on average (our mark is 10%), and 3 are too large in size; the changes between them are 71% off (mark 50%), and 24 of 27 go the right way. This missed our marks. A search with twice the effort, from another seed, found a lower form, by over 0.02 J/m², in 0 of 40 bare films that keep their phase. The largest gain was 0.00 J/m², or 0% of their mean surface energy. The records give the forms so found, but a film with no such start may have missed as much. One-shot gaps are wider than self-consistent ones by 10% in TiO2, 32% in CeO2, and within 5% of them in our other compounds that had both."], "members": [{"member": "antipolar orthorhombic (Pbca), (011)", "note": "It was cut through a plane of cations, which left at least one face grooved or stepped, with its outer plane only partly filled. Its layers here are equal groups of cations in order of their heights as cut, and one may span two planes.", "r²SCAN+rVV10": 4.18, "one-shot HSE06": 5.41}, {"member": "antipolar orthorhombic (Pbca), (201)", "r²SCAN+rVV10": 4.23, "one-shot HSE06": 5.27}, {"member": "antipolar orthorhombic (Pbca), (210)", "r²SCAN+rVV10": 4.27, "one-shot HSE06": 5.25}, {"member": "cubic (Fm-3m), (110)", "note": "It has left its phase, as it was cut.", "r²SCAN+rVV10": 3.97, "one-shot HSE06": 5.13, "HSE06": 4.99}, {"member": "monoclinic (P2₁/c), (-101)", "r²SCAN+rVV10": 4.52, "one-shot HSE06": 5.73, "HSE06": 5.61}, {"member": "monoclinic (P2₁/c), (011)", "r²SCAN+rVV10": 4.5, "one-shot HSE06": 5.5, "HSE06": 5.37}, {"member": "monoclinic (P2₁/c), (101)", "r²SCAN+rVV10": 4.65, "one-shot HSE06": 5.62, "HSE06": 5.5}, {"member": "monoclinic (P2₁/c), (110)", "r²SCAN+rVV10": 4.31, "one-shot HSE06": 5.32, "HSE06": 5.19}, {"member": "non-polar orthorhombic (Pbcn), (011)", "r²SCAN+rVV10": 4.77, "one-shot HSE06": 5.94, "HSE06": 5.8}, {"member": "non-polar orthorhombic (Pbcn), (101)", "note": "A film that we count as having left this phase is 0.13 J/m² lower in r²SCAN+rVV10. Any faces with which it leaves its phase are passed over, so its faces needn't be those that it has at other thicknesses.", "r²SCAN+rVV10": 4.46, "one-shot HSE06": 5.57, "HSE06": 5.41}, {"member": "polar orthorhombic (Pca2₁), (011)", "note": "A film that we count as having left this phase is 0.36 J/m² lower in r²SCAN+rVV10. Its faces have over 11 μC/cm² of uncancelled charge. Any faces with which it leaves its phase are passed over, so its faces needn't be those that it has at other thicknesses.", "r²SCAN+rVV10": 2.67, "one-shot HSE06": 3.68, "HSE06": 3.44}, {"member": "polar orthorhombic (Pca2₁), (101)", "note": "A film that we count as having left this phase is 0.27 J/m² lower in r²SCAN+rVV10. Its faces have over 11 μC/cm² of uncancelled charge. Any faces with which it leaves its phase are passed over, so its faces needn't be those that it has at other thicknesses.", "r²SCAN+rVV10": 2.23, "one-shot HSE06": 3.29, "HSE06": 3.04}, {"member": "polar orthorhombic (Pca2₁), (110)", "r²SCAN+rVV10": 4.24, "one-shot HSE06": 5.22, "HSE06": 5.1}, {"member": "polar orthorhombic (Pmn2₁), (100)", "note": "A film that we count as having left this phase is 0.07 J/m² lower in r²SCAN+rVV10.", "r²SCAN+rVV10": 3.69, "one-shot HSE06": 4.75, "HSE06": 4.61}, {"member": "tetragonal (P4₂/nmc), (100)", "note": "It has left its phase, as it was cut.", "r²SCAN+rVV10": 4.26, "one-shot HSE06": 5.45, "HSE06": 5.31}, {"member": "tetragonal (P4₂/nmc), (112)", "note": "A film that we count as having left this phase is 0.30 J/m² lower in r²SCAN+rVV10. Any faces with which it leaves its phase are passed over, so its faces needn't be those that it has at other thicknesses.", "r²SCAN+rVV10": 4.03, "one-shot HSE06": 5.09, "HSE06": 4.94}], "agreement": {"margin": 0.05, "all methods": {"on_each_member's_sign": {"agree": 16, "disagree": 0}, "on_each_pair's_order": {"agree": 100, "disagree": 4, "too_close_to_tell": 16}}, "one-shot HSE06 against r²SCAN+rVV10": {"on_each_member's_sign": {"agree": 16, "disagree": 0}, "on_each_pair's_order": {"agree": 100, "disagree": 4, "too_close_to_tell": 16}, "mean_difference": 1.08, "mean_absolute_difference_as_percent_of_the_mean_size": 26.5, "mean_absolute_difference_in_changes_between_members_as_percent_of_their_mean_size": 15.1}, "HSE06 against r²SCAN+rVV10": {"on_each_member's_sign": {"agree": 13, "disagree": 0}, "on_each_pair's_order": {"agree": 72, "disagree": 1, "too_close_to_tell": 5}, "mean_difference": 0.924, "mean_absolute_difference_as_percent_of_the_mean_size": 23.0, "mean_absolute_difference_in_changes_between_members_as_percent_of_their_mean_size": 14.6}}}, {"quantity": "the crystal's ionisation energy through the film's faces, as their mean, in eV", "methods_and_checks": ["Single points, in VASP unless another code is named, on r²SCAN+rVV10 structures that the learned potential PET-MAD searched, at 0 K with static nuclei. One-shot HSE06 is HSE06's energy and levels on r²SCAN+rVV10's orbitals, without self-consistency. The crystals' ionisation energies in HSE06, one-shot or self-consistent, against 9 from photoemission on oxides and GaN: 7% off on average (our mark is 10%), and 3 are too large in size; the changes between them are 71% off (mark 50%), and 24 of 27 go the right way. This missed our marks. A search with twice the effort, from another seed, found a lower form, by over 0.02 J/m², in 0 of 40 bare films that keep their phase. The largest gain was 0.00 J/m², or 0% of their mean surface energy. The records give the forms so found, but a film with no such start may have missed as much. One-shot gaps are wider than self-consistent ones by 10% in TiO2, 32% in CeO2, and within 5% of them in our other compounds that had both."], "members": [{"member": "antipolar orthorhombic (Pbca), (011)", "note": "It was cut through a plane of cations, which left at least one face grooved or stepped, with its outer plane only partly filled. Its layers here are equal groups of cations in order of their heights as cut, and one may span two planes.", "r²SCAN+rVV10": 7.27, "one-shot HSE06": 8.02}, {"member": "antipolar orthorhombic (Pbca), (201)", "r²SCAN+rVV10": 6.53, "one-shot HSE06": 7.28}, {"member": "antipolar orthorhombic (Pbca), (210)", "r²SCAN+rVV10": 6.39, "one-shot HSE06": 7.15}, {"member": "cubic (Fm-3m), (110)", "note": "It has left its phase, as it was cut."}, {"member": "monoclinic (P2₁/c), (-101)", "r²SCAN+rVV10": 7.04, "one-shot HSE06": 7.78, "HSE06": 7.74}, {"member": "monoclinic (P2₁/c), (011)", "r²SCAN+rVV10": 6.36, "one-shot HSE06": 7.1, "HSE06": 7.02}, {"member": "monoclinic (P2₁/c), (101)", "r²SCAN+rVV10": 6.31, "one-shot HSE06": 7.05, "HSE06": 6.97}, {"member": "monoclinic (P2₁/c), (110)", "r²SCAN+rVV10": 6.19, "one-shot HSE06": 6.93, "HSE06": 6.85}, {"member": "non-polar orthorhombic (Pbcn), (011)", "r²SCAN+rVV10": 8.02, "one-shot HSE06": 8.76, "HSE06": 8.77}, {"member": "non-polar orthorhombic (Pbcn), (101)", "note": "A film that we count as having left this phase is 0.13 J/m² lower in r²SCAN+rVV10. Any faces with which it leaves its phase are passed over, so its faces needn't be those that it has at other thicknesses.", "r²SCAN+rVV10": 7.21, "one-shot HSE06": 7.95, "HSE06": 7.91}, {"member": "polar orthorhombic (Pca2₁), (011)", "note": "A film that we count as having left this phase is 0.36 J/m² lower in r²SCAN+rVV10. Its faces have over 11 μC/cm² of uncancelled charge. Any faces with which it leaves its phase are passed over, so its faces needn't be those that it has at other thicknesses."}, {"member": "polar orthorhombic (Pca2₁), (101)", "note": "A film that we count as having left this phase is 0.27 J/m² lower in r²SCAN+rVV10. Its faces have over 11 μC/cm² of uncancelled charge. Any faces with which it leaves its phase are passed over, so its faces needn't be those that it has at other thicknesses."}, {"member": "polar orthorhombic (Pca2₁), (110)", "r²SCAN+rVV10": 6.24, "one-shot HSE06": 6.99, "HSE06": 6.92}, {"member": "polar orthorhombic (Pmn2₁), (100)", "note": "A film that we count as having left this phase is 0.07 J/m² lower in r²SCAN+rVV10.", "r²SCAN+rVV10": 5.75, "one-shot HSE06": 6.5, "HSE06": 6.41}, {"member": "tetragonal (P4₂/nmc), (100)", "note": "It has left its phase, as it was cut."}, {"member": "tetragonal (P4₂/nmc), (112)", "note": "A film that we count as having left this phase is 0.30 J/m² lower in r²SCAN+rVV10. Any faces with which it leaves its phase are passed over, so its faces needn't be those that it has at other thicknesses.", "r²SCAN+rVV10": 6.26, "one-shot HSE06": 6.97, "HSE06": 6.91}], "agreement": {"margin": 0.05, "all methods": {"on_each_member's_sign": {"agree": 12, "disagree": 0}, "on_each_pair's_order": {"agree": 59, "disagree": 0, "too_close_to_tell": 7}}, "one-shot HSE06 against r²SCAN+rVV10": {"on_each_member's_sign": {"agree": 12, "disagree": 0}, "on_each_pair's_order": {"agree": 60, "disagree": 0, "too_close_to_tell": 6}, "mean_difference": 0.743, "mean_absolute_difference_as_percent_of_the_mean_size": 11.2, "mean_absolute_difference_in_changes_between_members_as_percent_of_their_mean_size": 1.7}, "HSE06 against r²SCAN+rVV10": {"on_each_member's_sign": {"agree": 9, "disagree": 0}, "on_each_pair's_order": {"agree": 31, "disagree": 0, "too_close_to_tell": 5}, "mean_difference": 0.68, "mean_absolute_difference_as_percent_of_the_mean_size": 10.3, "mean_absolute_difference_in_changes_between_members_as_percent_of_their_mean_size": 4.5}}}, {"quantity": "the mean surface stress, in N/m", "methods_and_checks": ["Single points, in VASP unless another code is named, on r²SCAN+rVV10 structures that the learned potential PET-MAD searched, at 0 K with static nuclei. One-shot HSE06 is HSE06's energy and levels on r²SCAN+rVV10's orbitals, without self-consistency. It hasn't been checked against measurements. A search with twice the effort, from another seed, found a lower form, by over 0.02 J/m², in 0 of 40 bare films that keep their phase. The largest gain was 0.00 J/m², or 0% of their mean surface energy. The records give the forms so found, but a film with no such start may have missed as much."], "members": [{"member": "antipolar orthorhombic (Pbca), (011)", "note": "It was cut through a plane of cations, which left at least one face grooved or stepped, with its outer plane only partly filled. Its layers here are equal groups of cations in order of their heights as cut, and one may span two planes.", "r²SCAN+rVV10": 1.73}, {"member": "antipolar orthorhombic (Pbca), (201)", "r²SCAN+rVV10": 3.29}, {"member": "antipolar orthorhombic (Pbca), (210)", "r²SCAN+rVV10": -1.05}, {"member": "cubic (Fm-3m), (110)", "note": "It has left its phase, as it was cut."}, {"member": "monoclinic (P2₁/c), (-101)", "r²SCAN+rVV10": 1.65}, {"member": "monoclinic (P2₁/c), (011)", "r²SCAN+rVV10": 0.19}, {"member": "monoclinic (P2₁/c), (101)", "r²SCAN+rVV10": 0.62}, {"member": "monoclinic (P2₁/c), (110)", "r²SCAN+rVV10": -0.38}, {"member": "non-polar orthorhombic (Pbcn), (011)", "r²SCAN+rVV10": -1.8}, {"member": "non-polar orthorhombic (Pbcn), (101)", "note": "A film that we count as having left this phase is 0.13 J/m² lower in r²SCAN+rVV10. Any faces with which it leaves its phase are passed over, so its faces needn't be those that it has at other thicknesses.", "r²SCAN+rVV10": 4.57}, {"member": "polar orthorhombic (Pca2₁), (011)", "note": "A film that we count as having left this phase is 0.36 J/m² lower in r²SCAN+rVV10. Its faces have over 11 μC/cm² of uncancelled charge. Any faces with which it leaves its phase are passed over, so its faces needn't be those that it has at other thicknesses."}, {"member": "polar orthorhombic (Pca2₁), (101)", "note": "A film that we count as having left this phase is 0.27 J/m² lower in r²SCAN+rVV10. Its faces have over 11 μC/cm² of uncancelled charge. Any faces with which it leaves its phase are passed over, so its faces needn't be those that it has at other thicknesses."}, {"member": "polar orthorhombic (Pca2₁), (110)", "r²SCAN+rVV10": -0.97}, {"member": "polar orthorhombic (Pmn2₁), (100)", "note": "A film that we count as having left this phase is 0.07 J/m² lower in r²SCAN+rVV10.", "r²SCAN+rVV10": 1.62}, {"member": "tetragonal (P4₂/nmc), (100)", "note": "It has left its phase, as it was cut."}, {"member": "tetragonal (P4₂/nmc), (112)", "note": "A film that we count as having left this phase is 0.30 J/m² lower in r²SCAN+rVV10. Any faces with which it leaves its phase are passed over, so its faces needn't be those that it has at other thicknesses.", "r²SCAN+rVV10": 0.37}]}, {"quantity": "the vacuum's level beside the polarisation's negative face, over that beside its positive one, in eV", "methods_and_checks": ["Single points, in VASP unless another code is named, on r²SCAN+rVV10 structures that the learned potential PET-MAD searched, at 0 K with static nuclei. One-shot HSE06 is HSE06's energy and levels on r²SCAN+rVV10's orbitals, without self-consistency. It hasn't been checked against measurements. A search with twice the effort, from another seed, found a lower form, by over 0.02 J/m², in 0 of 40 bare films that keep their phase. The largest gain was 0.00 J/m², or 0% of their mean surface energy. The records give the forms so found, but a film with no such start may have missed as much."], "members": [{"member": "polar orthorhombic (Pca2₁), (011)", "note": "A film that we count as having left this phase is 0.36 J/m² lower in r²SCAN+rVV10. Its faces have over 11 μC/cm² of uncancelled charge. Any faces with which it leaves its phase are passed over, so its faces needn't be those that it has at other thicknesses.", "r²SCAN+rVV10": 2.06, "r²SCAN": 2.06, "PBEsol": 1.88, "LDA": 1.86}, {"member": "polar orthorhombic (Pca2₁), (101)", "note": "A film that we count as having left this phase is 0.27 J/m² lower in r²SCAN+rVV10. Its faces have over 11 μC/cm² of uncancelled charge. Any faces with which it leaves its phase are passed over, so its faces needn't be those that it has at other thicknesses.", "r²SCAN+rVV10": 2.63, "r²SCAN": 2.64, "PBEsol": 2.41, "LDA": 2.4}], "agreement": {"margin": 0.05, "all methods": {"on_each_member's_sign": {"agree": 2, "disagree": 0}, "on_each_pair's_order": {"agree": 1, "disagree": 0}}, "r²SCAN against r²SCAN+rVV10": {"on_each_member's_sign": {"agree": 2, "disagree": 0}, "on_each_pair's_order": {"agree": 1, "disagree": 0}, "mean_difference": 0.005, "mean_absolute_difference_as_percent_of_the_mean_size": 0.2, "mean_absolute_difference_in_changes_between_members_as_percent_of_their_mean_size": 1.8}, "PBEsol against r²SCAN+rVV10": {"on_each_member's_sign": {"agree": 2, "disagree": 0}, "on_each_pair's_order": {"agree": 1, "disagree": 0}, "mean_difference": -0.2, "mean_absolute_difference_as_percent_of_the_mean_size": 8.5, "mean_absolute_difference_in_changes_between_members_as_percent_of_their_mean_size": 7.0}, "LDA against r²SCAN+rVV10": {"on_each_member's_sign": {"agree": 2, "disagree": 0}, "on_each_pair's_order": {"agree": 1, "disagree": 0}, "mean_difference": -0.215, "mean_absolute_difference_as_percent_of_the_mean_size": 9.2, "mean_absolute_difference_in_changes_between_members_as_percent_of_their_mean_size": 5.3}}}, {"quantity": "the polar shift in the film's middle, as a percentage of the crystal's", "methods_and_checks": ["Single points, in VASP unless another code is named, on r²SCAN+rVV10 structures that the learned potential PET-MAD searched, at 0 K with static nuclei. One-shot HSE06 is HSE06's energy and levels on r²SCAN+rVV10's orbitals, without self-consistency. It hasn't been checked against measurements. A search with twice the effort, from another seed, found a lower form, by over 0.02 J/m², in 0 of 40 bare films that keep their phase. The largest gain was 0.00 J/m², or 0% of their mean surface energy. The records give the forms so found, but a film with no such start may have missed as much."], "members": [{"member": "polar orthorhombic (Pca2₁), (011)", "note": "A film that we count as having left this phase is 0.36 J/m² lower in r²SCAN+rVV10. Its faces have over 11 μC/cm² of uncancelled charge. Any faces with which it leaves its phase are passed over, so its faces needn't be those that it has at other thicknesses.", "r²SCAN+rVV10": 38.0}, {"member": "polar orthorhombic (Pca2₁), (101)", "note": "A film that we count as having left this phase is 0.27 J/m² lower in r²SCAN+rVV10. Its faces have over 11 μC/cm² of uncancelled charge. Any faces with which it leaves its phase are passed over, so its faces needn't be those that it has at other thicknesses.", "r²SCAN+rVV10": 54.0}, {"member": "polar orthorhombic (Pca2₁), (110)", "r²SCAN+rVV10": 98.0}, {"member": "polar orthorhombic (Pmn2₁), (100)", "note": "A film that we count as having left this phase is 0.07 J/m² lower in r²SCAN+rVV10.", "r²SCAN+rVV10": 103.0}]}]}